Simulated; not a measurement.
{"formula": "CoF2", "space_group": "Pa-3", "property": "band gap and magnetic moments under pressure", "method": {"name": "r²SCAN+U (U = 2.3 eV on Co), from cells of slightly less and more volume with the shape and atoms relaxed, at 0 K", "program": "dft", "known_error": "In our tests of r²SCAN on nine mostly stiff crystals without moments, the gap's dE/d ln V was on average 1.0 eV from the measured one and its dE/dP 7 meV per GPa, though a soft crystal's error per GPa can be many times that, and those tests say nothing of a magnet's slopes."}, "notes": ["The remaining notes are on the crystal's structure and ground state.", "In our tests on five chlorides and bromides, the gap in r²SCAN with a U was up to 1.5 eV too narrow. We have tested no fluoride, whose gap may be several eV too narrow.", "r²SCAN+U can choose the wrong magnetic order, or give one to a crystal that really has none."], "caution": "Some of these results are doubtful; see the notes after them.", "values": {"gap_slope_with_pressure_meV_per_GPa": -5.2, "gap_slope_with_log_volume_eV": 0.67, "least_direct_gap_slope_with_log_volume_eV": 0.67, "log_moment_slope_with_log_volume": 0.05, "hydrostatic_bulk_modulus_GPa": 128}, "measured": ["Measured on CoF2 (P42/mnm): bulk modulus 102 GPa.", "Measured on CoF2 (P42/mnm): bulk modulus 104 GPa (at room temperature, by x-ray diffraction under pressure)."], "structure": {"cell": {"a": 5.052}, "sites": [["Co", "4a", 0, 0, 0], ["F", "8c", 0.3342, 0.3342, 0.3342]], "relaxed_in": "r²SCAN+U (U = 2.3 eV on Co)", "starting_structure": "a calculated one from the Materials Cloud three-dimensional crystals database, as copied in the data set Massive Atomic Diversity"}, "ground_state": {"method": "r²SCAN+U", "program": "dft", "energy_above_hull_meV_per_atom": 25, "band_gap_eV": 3.95, "magnetic_order": "antiferromagnetic"}, "notes_on_the_results": {"notes": ["With 2% less and more volume (steps of 0.02 in ln V), and the shape and atoms relaxed, in the same magnetic order, the pressure changes by +2.68 and −2.45 GPa, which is a bulk modulus of 128 GPa.", "The r²SCAN+U gap changes by −15 meV when squeezed and by +12 meV when stretched, so dE/d ln V is 0.67 eV and dE/dP is −5.2 meV per GPa.", "The gap stays direct, so the least direct gap has nearly the same slope.", "The integral of the spin density's size, which is 0.98 μB per atom, changes by −0.10% when squeezed and by +0.09% when stretched, so d ln m/d ln V is 0.05.", "A slope of under 1 eV in the volume is within the method's error, so even its sign is unsure.", "The remaining notes are on the crystal's structure and ground state.", "The crystal lies 25 meV per atom above another structure of this formula, a measured one (COD 2103614) in space group P4_2/mnm."]}, "run_times": {"this_property": ["r²SCAN+U relaxation in a fixed cell, 6 runs (12 atoms, 432 k-points, spin-polarised): from 18 s (1 step) to 53 s (3 steps) on 16 vCPUs (AMD EPYC), summing to 3.6 min.", "r²SCAN+U single point with band energies, 3 runs (12 atoms, 432 k-points, bands at 46 k-points, spin-polarised): 18 to 25 s each on 16 vCPUs (AMD EPYC), summing to 68 s.", "Together these used 76 vCPU-minutes."]}}